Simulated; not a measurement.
{"formula": "Cu2HgSnSe4", "space_group": "Pmn2_1", "property": "orbital make-up of the electronic states", "method": {"name": "r²SCAN+rVV10, with Löwdin's projections of the states", "program": "our DFT code", "known_error": "In our tests on 61 crystals, our DFT code and VASP agreed within 0.05 eV on a centre and 1 point on a share nine times in ten, but another choice of orbitals often changes a share by 10 to 60% of itself, and typically moves a centre by 0.1 eV, or by 0.3 for an early metal's d and 0.7 for a metal's p."}, "notes": ["Our DFT code projects the states on free atoms' orbitals, made orthogonal by Löwdin's method, and our own script averages over energy, so counts and shares are approximate.", "A shell's centre is the mean energy of the middle 80% of its filled states, over all its element's atoms, and its marks are the means around their 10% and 90% points. Its count includes its share of the bonds, so a formally empty shell has one too.", "Energies are from the Fermi level, and states are counted down to −12 eV, or −17 for Hg 5d, Sn 5s, Sn 5p and Se 4p. A shell may have gaps between its marks, so its centre is a mean and needn't be a level. Weight in a distant band can pull a mark far out, and the centre too.", "Densities of states are of both spins, and are converged to about 5%, except beside narrow peaks and in dips. Those at the Fermi level are averaged over about 0.1 eV, so beside a steep edge they take in its tail.", "The rest of the states lies in shells that aren't named, such as most elements' outer s, or in no orbital, as between the atoms. Most metals' empty p shells aren't projected on, so their neighbours' counts and shares take in part of that weight.", "These states are calculated without spin–orbit coupling, which would split Hg 5d, Se 4p and Sn 5p.", "The remaining notes are on the crystal's structure and ground state.", "r²SCAN+rVV10 puts Cu's and Ag's filled d levels too high, so such a compound's gap is typically 0.6 to 1.1 eV too narrow, and can close."], "caution": "The crystal's structure or ground state is in some doubt; see the notes after the results.", "values": {"filled_shells": {"Cu 3d": {"electrons_per_atom": 9.8, "centre_eV": -2.06, "lower_mark_eV": -3.7, "upper_mark_eV": -0.9}, "Hg 5d": {"electrons_per_atom": 10.0, "centre_eV": -7.35, "lower_mark_eV": -7.6, "upper_mark_eV": -6.1}, "Sn 5s": {"electrons_per_atom": 1.3, "centre_eV": -8.65, "lower_mark_eV": -14.5, "upper_mark_eV": -4.4}, "Sn 5p": {"electrons_per_atom": 2.0, "centre_eV": null, "lower_mark_eV": null, "upper_mark_eV": -1.7}, "Se 4p": {"electrons_per_atom": 4.7, "centre_eV": -3.73, "lower_mark_eV": -6.5, "upper_mark_eV": -1.0}}, "states_at_the_fermi_level_per_eV_per_atom": 0.006, "mean_states_per_eV_per_atom_in_ranges_from_the_fermi_level": {"−1.5 to 0 eV": 0.72, "−0.3 to 0 eV": 0.14, "0 to 0.3 eV": 0.002, "0 to 1.5 eV": 0.18}, "shares_at_the_fermi_level_percent": {"Se 4p": 55, "Cu 3d": 40, "Hg 5d": 1, "the rest": 3}, "states_at_the_fermi_level_per_eV_per_atom_of_its_element": {"Cu 3d": 0.01, "Hg 5d": 0.001, "Sn 5s": 0.0, "Sn 5p": 0.0, "Se 4p": 0.007}}, "structure": {"cell": {"a": 8.212, "b": 7.027, "c": 6.734}, "sites": [["Cu", "4b", 0.2496, 0.1656, 0], ["Hg", "2a", 0, 0.3434, 0.4963], ["Sn", "2a", 0, 0.6696, 0.0016], ["Se", "2a", 0, 0.3152, 0.1011], ["Se", "2a", 0, 0.7033, 0.6192], ["Se", "4b", 0.2453, 0.8516, 0.1437]], "relaxed_in": "r²SCAN+rVV10", "starting_structure": "a calculated one from the Open Quantum Materials Database"}, "ground_state": {"method": "r²SCAN+rVV10", "program": "our DFT code", "energy_above_hull_meV_per_atom": 12, "magnetic_order": "none"}, "notes_on_the_results": {"notes": ["Part of Sn 5p lies far down, among the s bands, which pull its lower mark down to −13.9 eV, and can pull its centre too, which comes out at −5.85 eV, so neither is given as a value.", "Within 1.5 eV of the Fermi level the density of states, per eV and atom and averaged over about 0.1 eV, is highest (1.47) at the lower end of that range. Within 1.5 eV of the Fermi level it is lowest (0.002) at +0.15 eV.", "The remaining notes are on the crystal's structure and ground state.", "Another structure of this formula, a measured one (COD 1531986) in space group I-42m, lies 6 meV per atom below the crystal."]}, "run_times": {"this_property": ["Our DFT code, r²SCAN+rVV10 single point with density of states (16 atoms, 150 k-points, 800-point k-mesh for the density of states): 2.2 min on 16 vCPUs (AMD EPYC)."]}}